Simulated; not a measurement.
{"step": "NH2NH* → NH2* + NH*", "face": "Rh(111)", "about": "Part of a network of reactions for the thermal atomic layer deposition of Rh on itself. The slab was cut from the crystal at rev-vdW-DF2's lattice (a = 3.811 Å), and is 6.6 Å thick, with its lowest 50% of atoms held. In rev-vdW-DF2's tests of this slab with Cl, CO and an adatom, a finer k-mesh than the energies' moved an energy of adsorption by up to 0.01 eV (0.6%), a wider cell (where the site was the same) by 0.04 eV (2.1%), and more held layers by 0.06 eV (3.0%), where the percentages are of those energies' mean size. The clean slab has no moment in rev-vdW-DF2, but r²SCAN+rVV10 has a magnetic state that is 3 meV an atom lower, which isn't used.", "method": "Plane-wave PAW DFT in our DFT code. rev-vdW-DF2 made the structures and vibrations, from starts that learned potentials proposed, and r²SCAN+rVV10, optB88-vdW and RPBE are single points on those structures. optB88-vdW is close kin to rev-vdW-DF2, so their agreement shows little, and RPBE has no dispersion, so it binds large fragments too weakly. A star marks what is adsorbed. Each fragment is alone in its cell on a clean face, where a film that grows is crowded and rough. Energies are electronic, with no zero-point energy unless they say so. The slab is Rh64, with its lowest 32 atoms held, in a cell of 1.01 nm² by 22.5 Å, with a dipole correction. Its k-mesh is 2×2 shifted for structures and 3×3 shifted for energies, which are extrapolated from a Gaussian smearing of 0.2 eV. Each energy had a search for lower electronic states. rev-vdW-DF2's also tested for a magnet, and the other methods have spin only where it found one. Wavenumbers are with the slab held still, so by the reduced mass the stretch of a bond to one of its atoms is too low, by up to about half where that atom is much the lighter. Reactants and products are each at their lowest found, and apart, from runs that aren't among those timed here. Atoms count as bonded within 1.22 times the sum of their covalent radii plus 0.1 Å, and hollows of different stacking aren't told apart.", "search": "The learned potential PET-MAD began 18 scans and 40 guesses with the bonds half made, and refined the lowest, which it also tried at 24 other places. Another learned potential climbed from 32 copies of the lowest tops. DFT tried 1 of the lowest paths, and a lower one may exist. Moves between sites and conformers are taken to be faster than the step. One calculator jumped between all these structures, which is the likely cause of any warning on its trajectory's energy.", "known_errors": ["Against 15 barriers of small molecules on Ru, Rh, Ir and NiAl, derived from measurements (three are those of functionals that match molecular beams, one of them RPBE), the mean absolute error was 0.41 eV (46% of the mean size) in rev-vdW-DF2, 0.50 (55%) in r²SCAN+rVV10, 0.35 (39%) in optB88-vdW and 0.16 (18%) in RPBE. On average rev-vdW-DF2 put the 7 from the gas 0.56 eV (77%) too low, the 5 splittings on the surface 0.29 eV (31%) too low and the 3 recombinations 0.28 eV (22%) too high. In rev-vdW-DF2, 29 differences between them of over 0.2 eV (0.87 on average) were 58% off, and 86% had the right sign. So rev-vdW-DF2 missed our pass mark (0.2 eV and 25%, with differences under 50% off and 85% right in sign). RPBE met it. Trends between faces are barely tested. No measured case had a halogen, a precursor or a large ligand, or was on Mo or a silicide.", "A random 162 steps were searched again on PET-MAD alone, about three times as hard and from another seed. In rev-vdW-DF2 its top was over 0.1 eV lower (about 14% of a typical barrier) in 24, and that much higher in 11. Only 10 of the lower ones were converged saddles that lead to the products, and those were at most 0.5 eV lower.", "As a test of the program alone, VASP made r²SCAN+rVV10 single points on the same structures for 1099 steps of smaller fragments without spin. Its barriers differed from our DFT code's by a mean 0.004 eV (0.6% of their mean size), and by at most 0.03."], "outcome": "The top is a saddle that was converged on DFT's forces, with a negative curvature along its mode. DFT relaxations from its two sides gave the structures before and after it. Those could stop at 0.05 eV/Å, so either may be a shelf and no true minimum.", "top_above_the_reactants_eV": {"rev-vdW-DF2": 0.7, "r²SCAN+rVV10": 0.79, "optB88-vdW": 0.67, "RPBE": 0.7, "range": "0.12 eV, 17% of their mean size (0.12 eV without RPBE)"}, "reaction_energy_eV": {"rev-vdW-DF2": -1.18, "r²SCAN+rVV10": -1.28, "optB88-vdW": -1.2, "RPBE": -1.16, "range": "0.12 eV, 10% of their mean size (0.10 eV without RPBE)", "signs": "agree"}, "rates": {"about": "By transition-state theory, at kT/h over the highest in free energy of the top and the two sides, with no tunnelling, diffusion or count of equivalent paths. Where two fragments meet, a constant is per site, and is to be multiplied by both coverages. The adsorbate's atoms vibrate harmonically on a rigid slab, with imaginary modes and those under 50 cm⁻¹ raised to that, which understates the entropy of what is loosely bound.", "°C": [200, 300, 400], "forward": {"rev-vdW-DF2_zero_point_change_to_the_top_eV": -0.13, "rev-vdW-DF2_prefactor_over_the_top_at_300_°C_per_s": "1.7e+13", "log10_rate_constant_per_s": {"rev-vdW-DF2": [7.0, 8.2, 9.0], "r²SCAN+rVV10": [6.1, 7.4, 8.4], "optB88-vdW": [7.4, 8.5, 9.3], "RPBE": [7.1, 8.3, 9.1], "range": [1.3, 1.1, 0.9], "range_without_RPBE": [1.3, 1.1, 0.9]}}, "backward": {"rev-vdW-DF2_zero_point_change_to_the_top_eV": -0.05, "rev-vdW-DF2_prefactor_over_the_top_at_300_°C_per_s": "1.4e+13", "log10_rate_constant_per_s": {"rev-vdW-DF2": [-6.6, -3.1, -0.6], "r²SCAN+rVV10": [-8.5, -4.7, -2.0], "optB88-vdW": [-6.3, -2.9, -0.5], "RPBE": [-6.2, -2.8, -0.4], "range": [2.3, 1.9, 1.6], "range_without_RPBE": [2.2, 1.8, 1.5]}}}, "in_rev-vdW-DF2": {"apart": {"NH2NH*": "N to 2 Rh; N to 1 Rh", "NH2*": "N to 2 Rh", "NH*": "N to 3 Rh"}, "along_the_path": {"before": {"eV_against_the_top_on_the_structures_mesh": -0.66, "parting_N1–N3_Å": 1.45, "bonded": "N to 2 Rh; N to 1 Rh"}, "top": {"eV_against_the_top_on_the_structures_mesh": 0.0, "parting_N1–N3_Å": 2.02, "bonded": "N to 2 Rh; N to 1 Rh"}, "after": {"eV_against_the_top_on_the_structures_mesh": -1.89, "parting_N1–N3_Å": 4.4, "bonded": "N to 3 Rh; N to 2 Rh"}}, "at_the_top": {"bonds_to_the_slab_Å": {"N1–Rh(s)": [1.97, 1.97], "N3–Rh(s)": [2.0]}, "own_bonds_Å": {"N1–H2": 1.03, "N3–H4": 1.02, "N3–H5": 1.02}, "bader_charge_e": -0.44, "bader_charges_e": {"N1": -0.76, "H2": 0.4, "N3": -0.82, "H4": 0.38, "H5": 0.38}, "work_function_eV": {"clean": 5.43, "with_it": 4.56}, "d_band_centre_of_the_bonded_atoms_when_clean_eV": -1.77, "largest_move_of_a_slab_atom_Å": 0.13, "wavenumbers_cm-1": "411i 170 193 378 448 522 553 659 690 710 719 1434 3334 3355 3465", "structure_Å": "N1 0.00 0.00 1.47; H2 -0.37 0.22 2.40; N3 1.68 -0.97 2.03; H4 1.35 -1.76 2.59; H5 2.19 -0.29 2.59; Rh(s) 0.83 1.10 0.07; Rh(s) -0.53 -1.27 0.07; Rh(s) 2.21 -1.28 0.12"}}, "run_times": ["a search for a fragment's poses with the learned potential PET-MAD (69 atoms): 74 s on 16 vCPUs (AMD EPYC).", "a search for a step's saddles with the learned potential PET-MAD (69 atoms): 927 s on 16 vCPUs (AMD EPYC).", "rev-vdW-DF2 search for a saddle and its ends in our DFT code, with the learned potential PET-MAD choosing the steps (69 atoms): 597 s on 16 vCPUs (AMD EPYC).", "rev-vdW-DF2 relaxation of a slab in our DFT code (64 atoms): 27 s on 16 vCPUs (AMD EPYC).", "rev-vdW-DF2 single point on a slab in our DFT code, with a search for lower electronic states, 3 runs (64 to 69 atoms): 21 to 325 s each on 16 vCPUs (AMD EPYC).", "r²SCAN+rVV10 single point on a slab in our DFT code, with a search for lower electronic states, 2 runs (64 to 69 atoms): 103 to 150 s each on 16 vCPUs (AMD EPYC).", "optB88-vdW single point on a slab in our DFT code, with a search for lower electronic states, 2 runs (64 to 69 atoms): 43 to 63 s each on 16 vCPUs (AMD EPYC).", "RPBE single point on a slab in our DFT code, with a search for lower electronic states, 2 runs (64 to 69 atoms): 26 to 40 s each on 16 vCPUs (AMD EPYC).", "searches for saddles and their ends with a learned potential, and not DFT (69 atoms): 18 s on one shared H100.", "rev-vdW-DF2 force constants of an adsorbate by finite differences in our DFT code (69 atoms): 467 s on 16 vCPUs (AMD EPYC)."]}